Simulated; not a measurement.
{"formula": "TiTa(PO4)3", "space_group": "R3c", "property": "Seebeck coefficient against doping and temperature", "of": {"carriers": "electrons"}, "method": {"name": "Boltzmann equation at a constant relaxation time, on HSE06's bands with spin–orbit coupling, as our own script fitted them to its levels and r²SCAN's", "program": "The DFT code and BoltzTraP2 26.3.1", "known_error": "In our only tests with gaps over 1 eV in r²SCAN, on three oxides and TiCoSb, whose gaps reach 2.2 eV, it fell short of all 14 measured coefficients, typically by a third."}, "notes": ["BoltzTraP2 interpolated the bands from 16 k-points that symmetry leaves distinct, and misses further points near the edges by about 3 meV.", "Each mass is that of one parabolic band with as many electrons and the same conductivity or Seebeck coefficient.", "The values without an axis are for grains of all orientations side by side.", "While one sign of carrier conducts, the coefficient depends on how the relaxation time changes with energy, and not on its length. The second set of values has scattering in proportion to the density of states, which in doped crystals missed measurements by more, nearly always falling short, and sometimes had the wrong sign.", "Doping only moves the Fermi level in the static crystal's bands, which is crude at 10²¹ per cm³. Phonon drag and polarons are left out, and whether the crystal can be so doped or so heated isn't calculated.", "The remaining notes are on the crystal's structure and ground state.", "In a wide-gap oxide of Ti, V, Nb, Ta, Mo or W, the gap in r²SCAN is typically 0 to 15% below the measured edge of absorption, by our tests."], "caution": "Some of these results are doubtful; see the notes after them.", "structure": {"cell": {"a": 8.615, "c": 22.071}, "sites": [["Ti", "6a", 0, 0, 0.002], ["Ta", "6a", 0, 0, 0.2195], ["P", "18b", 0.0071, 0.2853, 0.1095], ["O", "18b", 0.0341, 0.1984, 0.054], ["O", "18b", 0.0286, 0.2011, 0.7679], ["O", "18b", 0.1656, 0.4698, 0.8327], ["O", "18b", 0.1692, 0.4693, 0.1195]], "relaxed_in": "r²SCAN", "starting_structure": "a calculated one from the Materials Project"}, "values": {"net_doping_per_cm3": [1e+18, 1e+19, 1e+20, 1e+21], "seebeck_coefficient_microvolt_per_K": {"300 K": [-761, -562, -364, -161], "600 K": [-802, -603, -405, -204], "900 K": [-828, -630, -431, -231]}, "seebeck_coefficient_with_scattering_by_density_of_states_microvolt_per_K": {"300 K": [-744, -546, -347, -148], "600 K": [-793, -594, -396, -196], "900 K": [-824, -626, -427, -228]}, "seebeck_coefficient_by_axis_microvolt_per_K": {"a": {"300 K": [-760, -562, -363, -159], "600 K": [-799, -601, -402, -201], "900 K": [-826, -628, -429, -229]}, "c": {"300 K": [-762, -563, -365, -163], "600 K": [-806, -607, -409, -209], "900 K": [-832, -633, -434, -234]}}, "conductivity_over_relaxation_time_1e18_per_ohm_m_s": {"300 K": [0.0033, 0.033, 0.32, 2.9], "600 K": [0.0019, 0.019, 0.18, 1.7], "900 K": [0.0012, 0.012, 0.12, 1.1]}, "conductivity_over_relaxation_time_by_axis_1e18_per_ohm_m_s": {"a": {"300 K": [0.003, 0.03, 0.3, 2.7], "600 K": [0.0017, 0.017, 0.17, 1.5], "900 K": [0.0011, 0.011, 0.11, 1.0]}, "c": {"300 K": [0.0037, 0.037, 0.37, 3.3], "600 K": [0.0022, 0.022, 0.22, 2.0], "900 K": [0.0015, 0.015, 0.15, 1.4]}}, "fermi_level_above_the_conduction_band_bottom_eV": {"300 K": [-0.18, -0.12, -0.06, 0.0], "600 K": [-0.42, -0.29, -0.18, -0.05], "900 K": [-0.66, -0.48, -0.3, -0.12]}, "conductivity_mass_in_electron_masses": {"300 K": [8.6, 8.6, 8.7, 9.8], "600 K": [15, 15, 15, 17], "900 K": [23, 23, 23, 25]}, "seebeck_mass_in_electron_masses": {"300 K": [7.9, 7.9, 7.8, 6.8], "600 K": [5.4, 5.4, 5.4, 5.0], "900 K": [4.5, 4.5, 4.4, 4.2]}, "highest_power_factor_over_relaxation_time_1e10_W_per_m_K2_s": {"300 K": 7.8, "600 K": 7.0, "900 K": 6.1}, "doping_at_that_power_factor_per_cm3": {"300 K": 7e+20, "600 K": 1e+21, "900 K": 1e+21}, "seebeck_coefficient_at_that_power_factor_microvolt_per_K": {"300 K": -195, "600 K": -204, "900 K": -231}, "gap_of_these_bands_eV": 4.74}, "ground_state": {"method": "r²SCAN", "program": "dft", "energy_above_hull_meV_per_atom": 0, "magnetic_order": "none"}, "notes_on_the_results": {"notes": ["The electrons are so heavy that they may hop rather than move in bands, which the calculation assumes.", "The bands are r²SCAN's, corrected by a fit to HSE06's own levels at 18 k-points. Near the edges the fit misses a point that is left out of it by about 2 meV, on average.", "The bands have a gap of 4.74 eV, against a gap of 3.45 eV in r²SCAN with spin–orbit coupling.", "Within 0.3 eV of their bottom, the conduction bands have minima at the zone-boundary point k = (0, 0.5, 1) (3 valleys, in one spin–orbit branch), at the zone-boundary point k = (0, 0.5, 1) (one valley, in one spin–orbit branch), at Γ (one valley, 0.02 eV higher), at Γ (one valley, 0.06 eV higher) and further off at other points. Here k is in the reciprocal axes of the conventional cell. Valleys with a barrier of under 15 meV between them count as one. Where the coupling parts the spins, a valley that is named for a point may lie beside it.", "The highest power factor is sought among the dopings of 10¹⁷ to 10²¹ per cm³ that give the coefficient the carriers' own sign, and leave the Fermi level within 0.5 eV of the gap. At 600 and 900 K it is still rising at one of those limits."]}, "run_times": {"this_property": ["r²SCAN+SOC single point with band energies, 3 runs (34 atoms, 25 k-points): from 28 s (bands at 4 k-points) to 56 s (bands at 24 k-points) on 16 vCPUs (Intel Xeon), summing to 2.2 min.", "Gaussian-process model of a hybrid's correction to the bands, 2 runs: 1 s each on 4 vCPUs (AMD EPYC).", "HSE06+SOC single point with band energies, 2 runs (34 atoms, 2×2×2 k-mesh, bands at 7 k-points, light settings): 5.4 to 6.3 min each on 32 vCPUs (Intel Xeon).", "BoltzTraP2, band interpolation and Boltzmann transport (34 atoms, 46 bands, 16 irreducible k-points): 8 s on 4 vCPUs (AMD EPYC).", "BoltzTraP2, band interpolation and search for valleys (34 atoms, 46 bands, 16 irreducible k-points): 2 s on 4 vCPUs (AMD EPYC).", "Together these used 6.8 vCPU-hours."]}}